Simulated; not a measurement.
{"series": "Exchange of hydroxide, oxide or water for HF, to give M(VI) with 6 × fluoride, at a net charge of −2", "what_changes": "the element M", "about": "These values are gathered from the members' own records, and the series may have further members that aren't given here. A pair of members is compared in the methods that have both. The methods disagree on it if two put it in opposite orders, each by more than any stated margin, and it's otherwise too close to tell if one is within that margin. Signs are counted likewise. A percentage is null where the mean size is within the margin. Agreement between methods doesn't show that they're right.", "quantities": [{"quantity": "log₁₀ K of exchange, with 12 outer waters", "methods_and_checks": ["Single points in def2-TZVPD and SMD water, with any CCSD(T) in a local approximation (DLPNO) and near its basis limit, on B3LYP-D4's structures and vibrations of the lowest forms that a learned potential proposed, at 25 °C. Any CCSD(T) has ωB97M-V's outer waters. All methods share their arrangements, which scatter by about 6 kJ/mol a solute, so small differences between members may be chance. We found too few measured constants of this sort to check it. As a rough guide, this is the check of our binding constants. Against 553 binding constants that were measured, or follow from measured constants, ωB97M-V's values with 12 outer waters were 2.5 powers of ten off on average (50% of their mean size), with a mean error of +1.8.", "The local approximation can err more for a metal's oxo ions than for other species. On seven such reactions it was within 0.04 eV of canonical CCSD(T) for four, and off by 1.0, 2.2 and 2.3 powers of ten for the rest, the last being for HMnO₄'s pKa with no outer waters, which it puts at −2.0 against the canonical −4.3 (about 50% off)."], "members": [{"member": "Mo", "note": "[MoOF₅(OH)]²⁻ + HF ⇌ [MoOF₆]²⁻ + H₂O.", "ωB97M-V": 3.4, "PBE0-D3(BJ)": 2.0, "r²SCAN-D4": 1.4, "CCSD(T)": 2.5}, {"member": "W", "note": "[WOF₅(OH)]²⁻ + HF ⇌ [WOF₆]²⁻ + H₂O.", "ωB97M-V": 3.6, "PBE0-D3(BJ)": 3.1, "r²SCAN-D4": 1.5, "CCSD(T)": 2.9}], "agreement": {"margin": 0.5, "all methods": {"on_each_member's_sign": {"agree": 2, "disagree": 0}, "on_each_pair's_order": {"agree": 0, "disagree": 0, "too_close_to_tell": 1}}, "PBE0-D3(BJ) against ωB97M-V": {"on_each_member's_sign": {"agree": 2, "disagree": 0}, "on_each_pair's_order": {"agree": 0, "disagree": 0, "too_close_to_tell": 1}, "mean_difference": -0.95, "mean_absolute_difference_as_percent_of_the_mean_size": 27.1, "mean_absolute_difference_in_changes_between_members_as_percent_of_their_mean_size": null}, "r²SCAN-D4 against ωB97M-V": {"on_each_member's_sign": {"agree": 2, "disagree": 0}, "on_each_pair's_order": {"agree": 0, "disagree": 0, "too_close_to_tell": 1}, "mean_difference": -2.05, "mean_absolute_difference_as_percent_of_the_mean_size": 58.6, "mean_absolute_difference_in_changes_between_members_as_percent_of_their_mean_size": null}, "CCSD(T) against ωB97M-V": {"on_each_member's_sign": {"agree": 2, "disagree": 0}, "on_each_pair's_order": {"agree": 0, "disagree": 0, "too_close_to_tell": 1}, "mean_difference": -0.8, "mean_absolute_difference_as_percent_of_the_mean_size": 22.9, "mean_absolute_difference_in_changes_between_members_as_percent_of_their_mean_size": null}}}, {"quantity": "log₁₀ K of exchange, with no outer waters", "methods_and_checks": ["Single points in def2-TZVPD and SMD water, with any CCSD(T) in a local approximation (DLPNO) and near its basis limit, on B3LYP-D4's structures and vibrations of the lowest forms that a learned potential proposed, at 25 °C. Each species' form was chosen by ωB97M-V, allowing for outer waters, and so needn't be its lowest without them, or in another method. We found too few measured constants of this sort to check it. As a rough guide, this is the check of our binding constants. Against 553 binding constants that were measured, or follow from measured constants, ωB97M-V's values with no outer waters were 9.3 powers of ten off on average (185% of their mean size), with a mean error of +9.3.", "The local approximation can err more for a metal's oxo ions than for other species. On seven such reactions it was within 0.04 eV of canonical CCSD(T) for four, and off by 1.0, 2.2 and 2.3 powers of ten for the rest, the last being for HMnO₄'s pKa with no outer waters, which it puts at −2.0 against the canonical −4.3 (about 50% off)."], "members": [{"member": "Mo", "note": "[MoOF₅(OH)]²⁻ + HF ⇌ [MoOF₆]²⁻ + H₂O.", "ωB97M-V": 6.5, "PBE0-D3(BJ)": 6.2, "r²SCAN-D4": 6.8, "LC-ωPBE-D3(BJ)": 7.1, "CCSD(T)": 5.6}, {"member": "W", "note": "[WOF₅(OH)]²⁻ + HF ⇌ [WOF₆]²⁻ + H₂O.", "ωB97M-V": 7.5, "PBE0-D3(BJ)": 7.1, "r²SCAN-D4": 7.8, "LC-ωPBE-D3(BJ)": 7.9, "CCSD(T)": 6.8}], "agreement": {"margin": 0.5, "all methods": {"on_each_member's_sign": {"agree": 2, "disagree": 0}, "on_each_pair's_order": {"agree": 1, "disagree": 0}}, "PBE0-D3(BJ) against ωB97M-V": {"on_each_member's_sign": {"agree": 2, "disagree": 0}, "on_each_pair's_order": {"agree": 1, "disagree": 0}, "mean_difference": -0.35, "mean_absolute_difference_as_percent_of_the_mean_size": 5.0, "mean_absolute_difference_in_changes_between_members_as_percent_of_their_mean_size": 10.0}, "r²SCAN-D4 against ωB97M-V": {"on_each_member's_sign": {"agree": 2, "disagree": 0}, "on_each_pair's_order": {"agree": 1, "disagree": 0}, "mean_difference": 0.3, "mean_absolute_difference_as_percent_of_the_mean_size": 4.3, "mean_absolute_difference_in_changes_between_members_as_percent_of_their_mean_size": 0.0}, "LC-ωPBE-D3(BJ) against ωB97M-V": {"on_each_member's_sign": {"agree": 2, "disagree": 0}, "on_each_pair's_order": {"agree": 1, "disagree": 0}, "mean_difference": 0.5, "mean_absolute_difference_as_percent_of_the_mean_size": 7.1, "mean_absolute_difference_in_changes_between_members_as_percent_of_their_mean_size": 20.0}, "CCSD(T) against ωB97M-V": {"on_each_member's_sign": {"agree": 2, "disagree": 0}, "on_each_pair's_order": {"agree": 1, "disagree": 0}, "mean_difference": -0.8, "mean_absolute_difference_as_percent_of_the_mean_size": 11.4, "mean_absolute_difference_in_changes_between_members_as_percent_of_their_mean_size": 20.0}}}, {"quantity": "the product's shortest bond from the centre to that ligand, in Å", "methods_and_checks": ["B3LYP-D4 in C-PCM water, with no outer waters. Each species' form was chosen by ωB97M-V, allowing for outer waters, and so needn't be its lowest without them, or in another method."], "members": [{"member": "Mo", "note": "In [MoOF₆]²⁻.", "B3LYP-D4": 1.97}, {"member": "W", "note": "In [WOF₆]²⁻.", "B3LYP-D4": 1.976}]}]}